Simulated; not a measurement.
{"formula": "Na3Sr2PaS6", "space_group": "C2/m", "property": "effective masses", "method": {"name": "r²SCAN+rVV10 without spin–orbit coupling or phonons, as the bare bands' conductivity masses, averaged over each edge's carriers at 300 K", "program": "The DFT code and BoltzTraP2 26.3.1"}, "notes": ["A carrier's mass is the harmonic mean over directions.", "The distance to the next band is the least at one k-point, among the states within 0.1 eV of the edge.", "A density-of-states mass gives the effective density of states at 300 K, and can lie under the conductivity mass where a band isn't parabolic.", "Values are capped at 50 mₑ. A heavier mass is only rough, and the interpolation's noise can make it far too light.", "In reality an actinide's 5f bands are much changed by spin–orbit coupling and by correlation, which are left out, so the figures for any edge that is made of them are only a rough guide.", "Coordinates of k are in the reciprocal axes of the conventional cell.", "The remaining notes are on the crystal's structure and ground state.", "Few compounds of Pa have been made, so a missing competing phase is likelier than usual.", "The gap in r²SCAN+rVV10 is typically 20 to 30% too narrow, by our tests.", "With spin–orbit coupling a gap in r²SCAN+rVV10 is usually too narrow, so it needn't be nearer the real one than the gap without."], "caution": "Some of these results are doubtful; see the notes after them.", "structure": {"cell": {"a": 7.204, "b": 12.478, "c": 6.96, "beta": 110.47}, "sites": [["Na", "2a", 0, 0, 0], ["Na", "4g", 0, 0.3328, 0], ["Sr", "4h", 0, 0.1669, 0.5], ["Pa", "2d", 0, 0.5, 0.5], ["S", "4i", 0.2753, 0, 0.7312], ["S", "8j", 0.2314, 0.3481, 0.7383]], "relaxed_in": "r²SCAN+rVV10", "starting_structure": "a calculated one from the Alexandria database"}, "values": {"electron_mass_mₑ": "over 50", "electron_masses_by_direction_mₑ": {"at 6° from a": 38, "along b": 45, "at 6° from the normal to the ab plane": "over 50"}, "electron_density_of_states_mass_mₑ": 21, "effective_density_of_conduction_states_at_300_K_per_cm3": 2.4e+21, "conduction_bottom_at": "zone-boundary point k = (0, 1, 0.5)", "distance_to_the_next_conduction_band_eV": 0.15, "hole_mass_mₑ": 1.8, "hole_masses_by_direction_mₑ": {"at 2° from the normal to the bc plane": 1.5, "along b": 1.8, "at 2° from c": 2.4}, "hole_density_of_states_mass_mₑ": 4.6, "effective_density_of_valence_states_at_300_K_per_cm3": 2.5e+20, "valence_top_at": "zone-boundary point k = (0, 1, 0.5)", "distance_to_the_next_valence_band_eV": 0.16}, "ground_state": {"method": "r²SCAN+rVV10", "program": "dft", "energy_above_hull_meV_per_atom": 0, "magnetic_order": "none"}, "notes_on_the_results": {"notes": ["Electrons, whose edge lies at the zone-boundary point k = (0, 1, 0.5): 38.1 mₑ at 6° from a, 45.1 along b and 110 at 6° from the normal to the ab plane, with a harmonic mean of 52. Their density-of-states mass, with all bands and valleys, is 21.2 mₑ. At the edge's own wavevector, the next band lies 0.35 eV higher. Among the states within 0.1 eV of the edge, that vertical distance falls to about 0.15 eV."], "on_the_method": {"known_error": "We have no test on bands as narrow as its electrons', whose masses depend strongly on the functional, and whose real carriers often hop as small polarons."}}, "run_times": {"this_property": ["r²SCAN+rVV10 single point with band energies, 5 runs (12 atoms, 36 k-points): from 8 s (bands at 64 k-points) to 16 s (bands at 320 k-points) on 16 vCPUs (AMD EPYC), summing to 67 s.", "BoltzTraP2, band interpolation and Boltzmann transport (12 atoms, 9 bands, 585 irreducible k-points): 6 s on 4 vCPUs (AMD EPYC).", "Together these used 18 vCPU-minutes."]}}